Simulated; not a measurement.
{"material": "AlN with Hf on 6.25% of the cation sites and compensating vacancies on 2.08% of the cation sites, stress-free", "series": ["Wurtzites with 3 Hf on cation sites and 1 cation vacancy, in a cell of 48 formula units, stress-free: the host changes", "AlN with 3 X on cation sites and 1 cation vacancy, in a cell of 48 formula units, stress-free: the element X changes", "AlN with 3n Hf on cation sites and n cation vacancies, in a cell of 48 formula units, stress-free: the number n changes"], "method": "Plane-wave PAW DFT in our DFT code, with static nuclei, in a neutral periodic cell of 48 formula units, Al44Hf3N48. Structures were searched with the learned potential PET-MAD, which also proposed the steps, and relaxed on r²SCAN+rVV10's forces at the k-point (¼, ¼, ¼). Values in r²SCAN, PBEsol and LDA are each relaxed again in that functional, on its own lattice, and HSE06's are single points on the r²SCAN+rVV10 structures. Energies, gaps and charges are taken on four k-points that include Γ, after a search for lower electronic states, which also tries spin in the main method, and in the others if the gap is narrow. A gap is between the last filled and the first empty level there, a defect's included. The smooth cutoff is centred at 570 eV, or 510 eV in HSE06. The cell's size and c/a are free, and it keeps its hexagonal shape. The cations are in one fixed quasi-random arrangement. Coordinations are Hoppe's effective ones, with their weighted bond lengths. The dopants' and vacancies' sites aren't searched again in the reversed state, so it can differ in energy. Uniform reversal is a climbing elastic band on which the columns of atoms along c are held in step. The atoms are otherwise free. A barrier is its top over the starting state. That top wasn't tested for a second unstable direction, so a lower way may lie beside it. The polarisation is half the charge that a reversal moves along c, by Berry phases. Those phases, and the images' and the reversed state's energies, are at (¼, ¼, ¼). The steepest slope is the field along c at which the band's own path would run downhill throughout. Nothing is relaxed in a field, so it only estimates the intrinsic coercive field. Real films switch by nuclei and moving walls, at lower fields. The free path holds no atoms, and its barrier depends on the cell's size. It was searched with PET-MAD, on which its way between the saddles rests. The other methods have only the saddle that is highest in the main one.", "known_errors": ["The checks against measurements give mean differences, for r²SCAN+rVV10 unless another method is named. Our marks were set beforehand. A value's is in brackets, and changes between compositions or stresses have to be within 50% of their size, with 80% going the right way.", "The polarisation, against the remanent one of AlScN, AlBN, AlYN, AlGdN, GaScN and ZnMgO films: 7% off on 15 values (mark 10%); the changes are 37% off; 6 of 6 go the right way. This met our marks.", "The steepest slope of a uniform reversal's energy against its polarisation, in stress-free cells, against alloy films' coercive fields: 4.0 times as large on 9 values (mark 50%). This missed our marks. In clamped AlScN it's 6 times. Films switch by nuclei and moving walls.", "That slope's relative changes, against those of coercive fields: the changes are 39% off; 12 of 14 go the right way. This met our marks.", "Barriers have no measured values. Other dopants weren't checked, nor the effects of vacancies.", "VASP's r²SCAN+rVV10 differs by 1% on 6 barriers (of 228 meV per formula unit on average).", "In undoped crystals, on 24 barriers (of 409 meV per formula unit on average), the differences from the RPA are 3% for r²SCAN+rVV10, 4% for r²SCAN, 8% for PBEsol, 4% for LDA and 2% for HSE06.", "The free path is searched twice, the second time harder, and the lower sound one is kept. ", "Our DFT code warns that the Berry phases' mesh is coarse, but 2×2×4 k-points changed 7 polarisations by 0.2% at most.", "Another quasi-random arrangement of the dopants changed 12 uniform barriers by 4% on average, and 19 meV per formula unit at most."], "starting_state": {"r²SCAN+rVV10": {"a_A": 3.138, "c_A": 4.995, "c_over_a": 1.591, "mean_u": 0.3855, "least_and_most_buckling_of_a_column_A": [0.1, 0.64], "volume_per_cation_site_A3": 21.3, "by_element": {"Al": {"coordination": 4.0, "bond_A": 1.892, "bader_charge_e": 2.5}, "Hf": {"coordination": 4.2, "bond_A": 2.047, "bader_charge_e": 2.34}, "N": {"coordination": 3.9, "bond_A": 1.898, "bader_charge_e": -2.44}}}, "gap_eV": {"r²SCAN+rVV10": 3.18, "HSE06": 3.91}}, "uniform_reversal": {"by the layered hexagonal structure": {"motion": "Each buckled layer flattens, and buckles the other way.", "barrier_meV_per_formula_unit": {"r²SCAN+rVV10": 177.8, "r²SCAN": 187.3, "PBEsol": 145.6, "LDA": 143.5, "HSE06": 175.7}, "polarisation_uC_per_cm2": {"r²SCAN+rVV10": 128.2, "r²SCAN": 128.1, "PBEsol": 127.1, "LDA": 129.0}, "steepest_slope_as_a_field_there_and_back_MV_per_cm": {"r²SCAN+rVV10": [23.8, 23.8], "r²SCAN": [25.2, 24.9], "PBEsol": [20.0, 20.0], "LDA": [20.2, 20.1]}, "reversed_state's_energy_meV_per_formula_unit": {"r²SCAN+rVV10": 2.5, "r²SCAN": 2.5, "PBEsol": 2.3, "LDA": 2.4}, "r²SCAN+rVV10": {"anions'_mean_travel_against_the_cations_A": 1.15, "effective_charge_of_an_anion_over_that_travel_e": -2.96, "images": {"charge_switched_uC_per_cm2": [0.0, 6.8, 15.5, 27.1, 41.3, 58.6, 78.2, 100.3, 153.0, 165.5, 180.5, 197.4, 214.6, 229.1, 240.7, 249.6, 256.5], "energy_meV_per_formula_unit": [0.0, 10.0, 36.4, 72.6, 111.4, 145.5, 168.0, 176.7, 177.8, 176.0, 167.7, 147.8, 114.5, 75.8, 39.3, 12.7, 2.5], "largest_force_left_eV_per_A": 0.07}}, "top": {"r²SCAN+rVV10": {"a_A": 3.302, "c_A": 4.259, "c_over_a": 1.29, "mean_u": 0.5204, "least_and_most_buckling_of_a_column_A": [-0.1, -0.02], "volume_per_cation_site_A3": 20.11, "by_element": {"Al": {"coordination": 4.4, "bond_A": 1.934, "bader_charge_e": 2.52}, "Hf": {"coordination": 4.8, "bond_A": 2.064, "bader_charge_e": 2.35}, "N": {"coordination": 4.3, "bond_A": 1.941, "bader_charge_e": -2.46}}}, "gap_eV": {"r²SCAN+rVV10": 3.38, "HSE06": 4.23}}}}, "lowest_free_path_found": {"search": "PET-MAD relaxed 10 paths, towards 1 reversed state. The one that was kept, by its r²SCAN+rVV10 top, began as the route by the layered hexagonal structure, taken by single columns. It has 22 high summits in PET-MAD, of which r²SCAN+rVV10 refined 1.", "barrier_meV_per_formula_unit": {"r²SCAN+rVV10": 80.1, "r²SCAN": 76.8, "PBEsol": 77.9, "LDA": 81.0, "HSE06": 77.0}, "r²SCAN+rVV10": {"barrier_eV_per_cell": 3.84, "barrier_over_the_lowest_uniform_one": 0.45, "columns_at_the_top": {"under a fifth of the way": 16, "on their way": 2, "over four fifths of the way": 6}}, "top": {"r²SCAN+rVV10": {"a_A": 3.148, "c_A": 5.053, "c_over_a": 1.605, "mean_u": 0.4525, "least_and_most_buckling_of_a_column_A": [-0.67, 0.65], "volume_per_cation_site_A3": 21.68, "by_element": {"Al": {"coordination": 3.9, "bond_A": 1.887, "bader_charge_e": 2.5}, "Hf": {"coordination": 4.2, "bond_A": 2.05, "bader_charge_e": 2.35}, "N": {"coordination": 3.8, "bond_A": 1.894, "bader_charge_e": -2.44}}}, "gap_eV": {"r²SCAN+rVV10": 3.07, "HSE06": 3.83}}}, "changes": {"from": "AlN, stress-free", "the barrier to uniform reversal by the layered hexagonal structure, in meV per formula unit": {"r²SCAN+rVV10": -48.4, "r²SCAN": -47.5, "PBEsol": -48.9, "LDA": -50.6, "HSE06": -47.9, "methods_agree_on_the_sign": "yes"}, "the barrier on the lowest free path found, in meV per formula unit": {"r²SCAN+rVV10": -14.9, "r²SCAN": -14.6, "PBEsol": -14.6, "LDA": -15.0, "HSE06": -15.0, "methods_agree_on_the_sign": "yes"}, "the polarisation that reverses by the layered hexagonal structure, in μC/cm²": {"r²SCAN+rVV10": -6.8, "r²SCAN": -6.6, "PBEsol": -6.7, "LDA": -7.0, "methods_agree_on_the_sign": "yes"}}, "r²SCAN+rVV10_structure_at_the_top_by_the_layered_hexagonal_structure": {"cell_A": [[9.907, 0.0, 0.0], [0.0, 11.44, 0.0], [0.0, 0.0, 8.518]], "fractional_positions": {"Al": "0.9975 0.0013 0.9656; 0.1645 0.2531 0.9666; 0.0019 0.1667 0.2151; 0.1646 0.4182 0.2147; 0.9970 0.0005 0.4647; 0.1658 0.2547 0.4641; 0.0030 0.1672 0.7155; 0.1625 0.4198 0.7161; 0.9982 0.5009 0.9683; 0.1641 0.7468 0.9663; 0.9980 0.6680 0.2160; 0.1618 0.9141 0.2058; 0.9991 0.5002 0.4625; 0.1614 0.7456 0.4643; 0.0007 0.6654 0.7147; 0.1598 0.9131 0.7254; 0.3320 0.9985 0.9627; 0.5033 0.2468 0.9750; 0.3306 0.1689 0.2054; 0.5019 0.4167 0.2126; 0.5023 0.2499 0.4548; 0.3302 0.1680 0.7259; 0.3292 0.5045 0.9759; 0.5031 0.7450 0.9367; 0.3326 0.6723 0.2179; 0.5016 0.9159 0.2045; 0.3296 0.5029 0.4552; 0.5061 0.7454 0.4971; 0.3251 0.6711 0.7135; 0.5029 0.9182 0.7258; 0.6703 0.9996 0.9658; 0.8349 0.2498 0.9657; 0.6702 0.1648 0.2146; 0.8339 0.4131 0.2166; 0.6706 0.9999 0.4644; 0.8355 0.2488 0.4648; 0.6705 0.1637 0.7159; 0.8410 0.4112 0.7139; 0.6744 0.5048 0.9455; 0.8296 0.7491 0.9362; 0.8361 0.9166 0.2165; 0.6737 0.5029 0.4850; 0.8301 0.7488 0.4950; 0.8370 0.9204 0.7139", "Hf": "0.3329 0.9986 0.4695; 0.4957 0.4143 0.7187; 0.6671 0.6687 0.2224", "N": "0.0018 0.0018 0.2243; 0.1674 0.2514 0.2251; 0.0037 0.1669 0.4750; 0.1661 0.4187 0.4731; 0.0018 0.0043 0.7277; 0.1674 0.2537 0.7271; 0.0015 0.1678 0.9769; 0.1656 0.4178 0.9792; 0.9986 0.5000 0.2243; 0.1642 0.7505 0.2242; 0.9994 0.6628 0.4754; 0.1554 0.9100 0.4785; 0.9999 0.4991 0.7280; 0.1628 0.7497 0.7283; 0.9966 0.6659 0.9768; 0.1647 0.9158 0.9735; 0.3314 0.0008 0.2183; 0.4996 0.2476 0.2206; 0.3337 0.1772 0.4778; 0.4967 0.4160 0.4697; 0.3287 0.0018 0.7308; 0.5009 0.2366 0.7310; 0.3318 0.1672 0.9746; 0.5000 0.4174 0.9796; 0.3335 0.5014 0.2225; 0.4903 0.7579 0.2342; 0.3301 0.6663 0.4730; 0.5105 0.9150 0.4804; 0.3196 0.5081 0.7304; 0.4792 0.7591 0.7205; 0.3336 0.6688 0.9797; 0.5011 0.9169 0.9709; 0.6664 0.9992 0.2238; 0.8356 0.2470 0.2266; 0.6666 0.1672 0.4736; 0.8379 0.4133 0.4752; 0.6693 0.0006 0.7280; 0.8366 0.2457 0.7252; 0.6695 0.1663 0.9780; 0.8345 0.4150 0.9769; 0.6684 0.4885 0.2321; 0.8432 0.7565 0.2345; 0.6678 0.6644 0.4740; 0.8336 0.9207 0.4749; 0.6771 0.4845 0.7212; 0.8525 0.7614 0.7189; 0.6671 0.6666 0.9748; 0.8340 0.9164 0.9770"}}, "run_times": ["one route's r²SCAN+rVV10 relaxations and elastic bands in our DFT code, with starts and steps from PET-MAD (95 atoms): 1,540 s on 8 vCPUs (AMD EPYC).", "a search for paths with PET-MAD, and its r²SCAN+rVV10 saddles in our DFT code, 2 runs (95 atoms): 4,592 to 8,006 s each on 8 vCPUs (AMD EPYC, Intel Xeon).", "r²SCAN+rVV10 single points in our DFT code, with a search for lower electronic states and Bader charges (95 atoms): 499 s on 8 vCPUs (AMD EPYC).", "the phases, bands and saddle relaxed again in r²SCAN, in our DFT code, with steps from PET-MAD (95 atoms): 736 s on 8 vCPUs (Intel Xeon).", "r²SCAN single points in our DFT code, with a search for lower electronic states (95 atoms): 591 s on 8 vCPUs (Intel Xeon).", "the phases, bands and saddle relaxed again in PBEsol, in our DFT code, with steps from PET-MAD (95 atoms): 650 s on 8 vCPUs (Intel Xeon).", "PBEsol single points in our DFT code, with a search for lower electronic states (95 atoms): 153 s on 8 vCPUs (Intel Xeon).", "the phases, bands and saddle relaxed again in LDA, in our DFT code, with steps from PET-MAD (95 atoms): 322 s on 8 vCPUs (AMD EPYC).", "LDA single points in our DFT code, with a search for lower electronic states (95 atoms): 52 s on 8 vCPUs (AMD EPYC).", "HSE06 single points in our DFT code, with a search for lower electronic states (95 atoms): 815 s on 16 vCPUs (Intel Xeon).", "r²SCAN+rVV10 single points in our DFT code, with a search for lower electronic states and Berry phases (95 atoms): 1,314 s on 8 vCPUs (Intel Xeon).", "r²SCAN single points in our DFT code, with a search for lower electronic states and Berry phases (95 atoms): 586 s on 8 vCPUs (Intel Xeon).", "PBEsol single points in our DFT code, with a search for lower electronic states and Berry phases (95 atoms): 274 s on 8 vCPUs (Intel Xeon).", "LDA single points in our DFT code, with a search for lower electronic states and Berry phases (95 atoms): 95 s on 8 vCPUs (AMD EPYC)."]}